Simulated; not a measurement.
{"compound": "Fe(C7H6N)(C5H5)", "formula": "C12H11FeN", "g_per_mol": 225.1, "ligands_with_charges_guessed_from_their_bond_lengths": {"C7H6N": "N#CC[c-]1cccc1, bound by 5 C", "C5H5": "c1cc[cH-]c1, bound by 5 C"}, "crystal": "The start is a measured structure (at 100 K, Daniel Nieto et al., 2013, doi:10.1039/c3cc44619k; COD 7109888). As it's used here, it's in P2_1/c and is made of molecules, with 4 C12H11FeN in a primitive cell.", "method": "Plane-wave PAW DFT in VASP 6.6.1, at 520 eV, without spin–orbit coupling. rev-vdW-DF2 relaxed the crystal, with its cell and in its starting symmetry unless a mode at Γ proved clearly unstable, and the free molecule. r²SCAN-D4, r²SCAN+rVV10 and, in all but the dearest crystals, PBE0-D4 are single points on those structures. The compound is taken to stay this crystal and to evaporate whole: melting, other crystal forms, the loss of a ligand and decomposition weren't calculated, so a value doesn't show that it can be sublimed. Each molecule is in a cube that keeps it over 9 Å from its images, with a dipole correction. The crystal's k-mesh is 2×2×2 for its energies, in a primitive cell of 7.5×10.2×13.0 Å. PBE0's exact exchange is cut off at 7 Å in both phases. No larger or smaller molecule was tried in the vapour. Every method shares rev-vdW-DF2's harmonic vibrations. The crystal has no thermal expansion or disorder, which overstates the entropy of sublimation and the pressure. The gas is ideal, with one conformer and any mirror image. Above its melting point the real pressure is the liquid's, which is lower. The vibrations come from finite differences, of 0.007 Å in the gas and 0.007 Å in the crystal, in a cell of 200 atoms at one k-point, with Phonopy and no dipole–dipole correction. Imaginary modes count as real, and none as under 8 cm⁻¹. By our own approximation, each group that can turn has a weak further spring, so that its entropy tends to a free rotor's and doesn't grow without limit.", "known_errors": ["In a check against measurements, rev-vdW-DF2 met our marks for enthalpies and temperatures, but missed our mark for changes between like compounds. They're mostly halides, carbonyls, cyclopentadienyls and β-diketonates, with no amide or alkoxide. Some vibrations, single points and gases' shapes were redone after its first scores.", "On 69 measured crystals the enthalpy's mean error was 13% in rev-vdW-DF2, 13% in r²SCAN-D4, 19% in r²SCAN+rVV10 and 11% in PBE0-D4, with biases of +8%, +3%, +17% and +3%. Part of that is the measurements', as two of one compound differ by 13% on average, in the 39 that have several. In rev-vdW-DF2 the change between 92 like pairs was off by 14 kJ/mol (81% of its mean size), with the right sign in 40 of the 53 changes of 10 kJ/mol or more.", "On 29, the kelvins at which a measured pressure is reached were off by 8%, 12%, 8% and 12%, in that order of methods, and the pressures by a mean 1.0, 1.6, 1.0 and 1.7 powers of ten. For the 16 metal-organics, hypothetical packings included, log10 of the calculated pressure over the measured one averaged +1.2, +1.9, +0.1 and +2.4, and 9 M(acac)3's entropies of sublimation were 12 to 20% too high, which r²SCAN+rVV10's high enthalpies offset.", "Hypothetical packings were off by 24% in 25 enthalpies and 15% in 6 temperatures, in rev-vdW-DF2. The worst temperature, ZrBr4's, was off by -44%.", "A second DFT program, our DFT code, repeated 44 early crystals' static energies on the same structures. It differed by a mean 1.5% in r²SCAN+rVV10, but was always lower in rev-vdW-DF2: by 4 to 7% for compounds with carbon, and by up to 18% for halides.", "In small crystals, 680 eV (six tested) or finer grids (five) moved the static energies by 0.6% at most. Another 3 Å on the least vacuum and the mesh's least repeat (eleven) moved them by up to 0.3%, or 2% in SbI3. A larger cell for the vibrations moved six crystals' entropies by up to 1.6%, and their lowest optical modes by up to 7%, but in 39 whose first cell had forces of over 0.04 eV/Å it moved the entropy by up to 6%, and in 17 of those a low mode by 10 to 58%. ", "For a random 30 early molecules of over 35 atoms, a longer search of the gas's shapes, from another seed, gained at most 0.6 kJ/mol (0.3% of the static energy). "], "spin": {"net_unpaired_electrons": "0", "about": "No other spin of the crystal's own molecule was calculated."}, "sublimation": [{"change": "Fe(C7H6N)(C5H5), crystal → Fe(C7H6N)(C5H5), gas", "static_energy_kJ_per_mol": {"rev-vdW-DF2": 106.1, "r²SCAN-D4": 97.3, "r²SCAN+rVV10": 109.7, "PBE0-D4": 96.9, "range": "12.8 kJ/mol, 12% of their mean size"}, "enthalpy_at_298_K_kJ_per_mol": {"rev-vdW-DF2": 100.5, "r²SCAN-D4": 91.7, "r²SCAN+rVV10": 104.1, "PBE0-D4": 91.3, "range": "12.8 kJ/mol, 13% of their mean size"}, "entropy_at_298_K_and_1_bar_J_per_mol_K": 209, "zero_point_change_kJ_per_mol": -3.5}], "vapour_pressure_over_the_crystal": {"°C": [25, 50, 100, 150], "log10_Pa": {"r²SCAN-D4": [-0.1, 1.1, 3.1, 4.6], "r²SCAN+rVV10": [-2.3, -0.9, 1.3, 3.0], "PBE0-D4": [-0.1, 1.2, 3.1, 4.6]}, "K_at_which_it_is_133_Pa_(1_Torr)": {"rev-vdW-DF2": 381, "r²SCAN-D4": 347, "r²SCAN+rVV10": 395, "PBE0-D4": 346, "range": "49 K, 13% of their mean size"}}, "parts_of_the_first_static_energy_kJ_per_mol": {"parting_the_rigid_molecules_in_rev-vdW-DF2": 113.3, "their_relaxing_in_the_gas_in_rev-vdW-DF2": -7.3, "the_D4_term_of_r²SCAN-D4": 51.7, "the_D4_term_of_PBE0-D4": 85.3}, "in_rev-vdW-DF2": {"mean_bonds_Å": {"measured": {"Fe–C": 2.041}, "relaxed_crystal": {"Fe–C": 2.032}, "gas": {"Fe–C": 2.033}}, "crystal": {"density_g_per_cm3": 1.559, "short_contacts_between_molecules_Å": {"N···H": 2.46, "C···H": 2.67, "C···C": 3.42, "Fe···C": 4.37}, "lowest_optical_modes_at_Γ_cm-1": "28 30 37 46 49 51 51 52 52 54 58 59", "space_group": "P2_1/c", "hall_symbol": "-P 2ybc", "cell_Å_and_degrees": [13.015, 7.482, 10.16, 90.0, 104.192, 90.0], "fractional_sites": "Fe 0.3019 0.0176 0.0641; N 0.0197 0.5074 0.8204; C 0.0509 0.6280 0.8915; C 0.0945 0.7784 0.9794; C 0.3175 0.0710 0.2645; C 0.4047 0.1441 0.2187; C 0.2217 0.1484 0.1843; C 0.3625 0.2667 0.1100; C 0.2493 0.2689 0.0885; C 0.3438 0.9443 0.8917; C 0.3878 0.8235 0.0006; C 0.2309 0.9430 0.8705; C 0.3020 0.7476 0.0477; C 0.2049 0.8225 0.9677; H 0.0415 0.8940 0.9474; H 0.0928 0.7436 0.0846; H 0.3226 0.9699 0.3431; H 0.4879 0.1093 0.2568; H 0.1422 0.1180 0.1946; H 0.4079 0.3418 0.0519; H 0.1939 0.3444 0.0104; H 0.3880 0.0282 0.8375; H 0.4719 0.7989 0.0431; H 0.1743 0.0227 0.7973; H 0.3084 0.6545 0.1317"}, "gas": {"Fe(C7H6N)(C5H5)": {"search": "The learned potential OrbMol-v2 relaxed 24 shaken starts, with any groups turned, and no other isomer tried. DFT relaxed the shape that it has in the crystal's start, and the potential's lowest. The second ended lower, by 6.0 kJ/mol. One ring was then turned halfway to its next atom and it was relaxed again, which gained under 0.3 kJ/mol, if anything.", "ligand_atoms_at_bonding_distance": "Fe has 10 C", "dipole_D": 3.79, "symmetry_within_0.3_Å": {"symmetry_number": 1, "is_chiral": true}, "lowest_modes_cm-1": "36 53 93 138 165 231 292 323 355 389 392 453", "structure_Å": "Fe 0.309 -0.513 0.166; N -2.357 2.814 -0.032; C -1.514 2.458 -0.750; C -0.461 1.984 -1.644; C 1.673 0.158 1.524; C 0.431 0.861 1.665; C 1.415 -1.239 1.715; C -0.594 -0.100 1.944; C 0.014 -1.398 1.976; C 0.886 -1.543 -1.492; C -0.500 -1.774 -1.210; C 1.073 -0.134 -1.674; C -1.174 -0.511 -1.219; C -0.201 0.507 -1.500; H -0.753 2.231 -2.682; H 0.461 2.553 -1.431; H 2.638 0.603 1.290; H 0.282 1.934 1.562; H 2.149 -2.039 1.650; H -1.651 0.120 2.073; H -0.501 -2.341 2.140; H 1.666 -2.300 -1.534; H -0.956 -2.738 -0.996; H 2.015 0.369 -1.884; H -2.229 -0.339 -1.012"}}}, "run_times": ["r²SCAN single point on a molecule, to choose its spin, in VASP (25 atoms): 61 s on 16 vCPUs (AMD EPYC).", "rev-vdW-DF2 relaxation of a crystal and its cell in VASP (100 atoms): 2,267 s on 16 vCPUs (Intel Xeon).", "rev-vdW-DF2 force constants of a crystal by finite differences in VASP, 4 runs (200 atoms): 4,390 to 9,193 s each on 16 vCPUs (AMD EPYC, Intel Xeon).", "phonons and free energies from the force constants, in Phonopy (100 atoms): 4 s on 4 vCPUs (AMD EPYC).", "single points on a crystal, up to r²SCAN+rVV10, in VASP (100 atoms): 396 s on 16 vCPUs (AMD EPYC).", "single points on a crystal, up to PBE0, in VASP (100 atoms): 4,877 s on 16 vCPUs (Intel Xeon).", "rev-vdW-DF2 single point on a molecule in its crystal's shape, in VASP (25 atoms): 107 s on 16 vCPUs (Intel Xeon).", "a search of a molecule's shapes, with the learned potential OrbMol-v2 (25 atoms): 59 s on 8 vCPUs (Intel Xeon).", "rev-vdW-DF2 relaxation of a molecule in VASP, 3 runs (25 atoms): 442 to 801 s each on 16 vCPUs (AMD EPYC, Intel Xeon).", "rev-vdW-DF2 force constants of a molecule by finite differences in VASP, 3 runs (25 atoms): 1,289 to 1,688 s each on 16 vCPUs (AMD EPYC).", "single points on a molecule, up to r²SCAN+rVV10, in VASP (25 atoms): 336 s on 16 vCPUs (AMD EPYC).", "single points on a molecule, up to PBE0, in VASP (25 atoms): 215 s on 16 vCPUs (AMD EPYC)."]}